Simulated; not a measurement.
{"material": "amorphous Si₅₀K₃₀P₁₅Na₅ oxide", "nominal_atomic_percent": {"K": 11.76, "Na": 1.96, "O": 60.78, "P": 5.88, "Si": 19.61}, "how_its_cells_were_made": "The learned potential PET-MAD-S 1.6 cooled 6 melts of about 102 atoms (starting temperature 3800 to 4200 K) at 83 to 93 K/ps, with its pressure corrected to DFT's, to 45% of their starting temperature, and then to 300 K in a few ps. VASP, in r²SCAN+rVV10 without spin, then relaxed each glass's atoms and volume at 0 K. Springs kept the hot anions from pairing. So fast a quench leaves more disorder than a real glass has, and the composition may really crystallise or unmix.", "cell": "Number 3 of 6. One cell's values scatter about the glass's.", "atoms_in_the_cell": {"K": 12, "Na": 2, "O": 62, "P": 6, "Si": 20}, "structure": {"method": "A learned potential's quench, last relaxed in r²SCAN+rVV10 by our DFT code.", "cubic_cell_side_angstrom": 11.794, "positions_angstrom": {"K": [[5.34, 0.91, 3.66], [7.71, 9.55, 1.55], [4.18, 5.39, 3.7], [4.0, 6.84, 7.55], [0.36, 3.71, 8.45], [3.52, 9.44, 5.18], [11.51, 10.29, 8.85], [4.49, 1.51, 10.2], [3.03, 9.37, 0.39], [0.4, 7.49, 6.94], [0.73, 0.68, 1.98], [5.25, 6.03, 11.37]], "Na": [[7.83, 7.44, 8.62], [1.12, 0.85, 10.0]], "O": [[9.5, 11.59, 5.26], [6.16, 6.03, 8.98], [11.23, 1.71, 5.49], [1.06, 8.76, 4.67], [6.74, 2.07, 11.67], [1.34, 5.03, 11.02], [1.57, 3.67, 4.41], [9.08, 1.97, 3.91], [10.05, 9.14, 5.78], [7.6, 8.95, 4.51], [7.67, 4.3, 7.59], [10.55, 3.96, 11.78], [5.16, 11.26, 5.79], [4.81, 1.71, 7.28], [2.79, 1.59, 3.21], [5.34, 11.03, 10.94], [6.47, 11.79, 8.12], [2.78, 7.11, 10.97], [6.28, 3.36, 9.51], [6.94, 9.6, 9.52], [0.29, 7.21, 10.55], [11.6, 7.99, 2.62], [7.4, 6.32, 3.78], [9.62, 6.57, 11.43], [5.33, 7.39, 5.05], [5.79, 8.58, 11.48], [8.11, 4.36, 10.99], [6.47, 3.03, 5.6], [8.79, 2.15, 6.46], [4.47, 9.21, 9.41], [10.33, 5.35, 9.54], [6.82, 0.14, 1.87], [0.89, 6.0, 4.0], [7.91, 7.37, 6.23], [1.75, 6.12, 8.82], [1.2, 3.36, 0.96], [0.48, 1.1, 7.95], [0.12, 4.88, 6.13], [8.58, 4.25, 2.63], [10.02, 6.21, 3.73], [7.93, 9.82, 7.16], [10.91, 3.05, 2.4], [10.86, 0.44, 10.66], [8.79, 1.93, 1.33], [8.35, 11.76, 11.51], [8.69, 4.49, 5.22], [2.58, 9.22, 7.78], [3.94, 3.02, 5.16], [3.9, 11.35, 8.2], [11.13, 10.25, 3.62], [2.33, 10.58, 9.94], [5.03, 4.27, 7.37], [0.17, 11.08, 6.05], [2.56, 5.59, 5.75], [10.03, 8.04, 9.05], [1.97, 1.34, 5.74], [2.22, 2.72, 10.57], [8.94, 11.35, 9.02], [3.5, 4.26, 0.39], [11.62, 5.55, 1.71], [8.7, 2.02, 9.91], [1.47, 9.87, 2.37]], "P": [[5.65, 9.66, 10.46], [1.29, 5.01, 5.21], [3.21, 10.09, 8.83], [1.66, 6.43, 10.27], [0.55, 9.21, 3.34], [2.22, 3.81, 11.6]], "Si": [[9.34, 0.53, 10.32], [10.53, 6.96, 10.05], [9.67, 1.42, 5.31], [7.92, 3.49, 6.22], [7.57, 0.94, 0.78], [10.72, 10.52, 5.2], [6.28, 4.59, 8.41], [11.47, 6.42, 3.05], [9.6, 4.98, 10.98], [0.56, 0.89, 6.41], [7.59, 10.7, 8.46], [5.01, 3.0, 6.36], [9.31, 2.78, 2.56], [8.68, 5.32, 3.85], [2.54, 2.32, 4.56], [5.11, 0.1, 7.19], [7.49, 2.92, 10.51], [6.88, 7.45, 4.87], [11.54, 4.01, 1.26], [8.44, 8.92, 5.94]]}}, "density": {"method": "The volume that VASP's r²SCAN+rVV10 gave after the learned potential's quench.", "known_error": "It was 4% from the measured density (root mean square) in 45 oxide glasses and dense films.", "g_per_cm3": 2.28}, "thermal_conductivity": {"method": "Calculated by the harmonic theory of Allen and Feldman, in r²SCAN+rVV10 without spin, by our plane-wave PAW DFT code. That relaxed the cell's atoms again at its volume, to 0.003 eV/Å, and found its force constants by perturbation theory, at 500 eV and Γ. They were interpolated to 4×4×4 wavevectors, with the long-ranged forces of the Born charges. A mode's diffusivity sums its couplings to the others by the heat flux, and we gave that sum's delta function a Gaussian's standard deviation of 1.3 meV, which is four spacings of the lower half of the modes. The modes have Bose–Einstein statistics, and the structure is frozen at every temperature. Anharmonicity, the long free paths of sound waves, any electrons' heat and a film's interfaces are left out.", "known_error": "It usually reads low, and it failed its check on films. For about 55 bulk oxide glasses at room temperature, it gave a median 0.8 of the measured value, and 0.65 to 1.1 for eight in ten. About a quarter of those were measured as diffusivities, which we multiplied by our own heat capacities. For 19 oxide and nitride films the median was 0.8 too, but that range was 0.5 to 1.6, and it predicted the changes between one laboratory's films no better than assuming none. In–Zn and In–Ga–Zn oxides read 0.45 to 0.75, and no oxide of Hf or Zr could be checked. Other temperatures are nearly unchecked, and the cold values can be much lower still, as Si₃N₄'s was at 100 K.", "at_300_k_w_per_m_k": 0.536, "along_x_y_and_z_at_300_k_w_per_m_k": [0.512, 0.611, 0.487], "by_temperature_w_per_m_k": {"100 K": 0.325, "150 K": 0.408, "200 K": 0.464, "250 K": 0.505, "300 K": 0.536, "400 K": 0.581, "500 K": 0.61, "600 K": 0.629}}, "dielectric_response": {"method": "Perturbation theory in r²SCAN+rVV10 by our DFT code, on a shifted 2×2×2 mesh, with the ions' part from the harmonic modes at Γ. One soft mode can dominate that part in a cell.", "known_error": "These weren't themselves checked against measurements. In 356 oxide cells both constants were a median 2% above those of a method in VASP, whose static constant erred by about 25% against measured oxides. That one was 1.6 to 1.8 times too high for five of nine films with much La or Zr, and only 0.4 to 0.6 of the four highest measured constants, those of Nb₂O₅, SrTa₂O₆, LaLuO₃ and a bismuth borate.", "electronic_dielectric_constant": 2.15, "static_dielectric_constant": 5.25, "mean_born_charges_e": {"K": 1.17, "Na": 1.06, "O": -1.53, "P": 3.15, "Si": 3.0}}, "run_times": ["r²SCAN+rVV10 relaxation, perturbation theory with a field and Allen–Feldman sums in our DFT code (102 atoms): 577 s on 16 vCPUs (AMD EPYC)."]}